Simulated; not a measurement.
{"formula": "C9H6Br3N", "space_group": "P-1", "property": "Bader charges", "method": {"name": "r²SCAN+rVV10, with Bader's analysis of the density", "program": "our DFT code", "known_error": "In our tests on over 100 crystals, our DFT code's and VASP's mean charges of an element differed by 0.01 e in the median, and by about 0.3 e at most, in perchlorates, where our DFT code's match a calculation with all the electrons."}, "notes": ["Sites are numbered by element in the order of the structure's list, and are given only where an element's atoms differ by 0.05 e or more.", "A Bader charge is not an oxidation state: in a salt it's usually smaller, and in an alloy it also counts how the atoms share the space.", "Our own script averages the atoms' charges, and gives any maximum of the density on a bond between two like atoms of a non-metal or metalloid to those atoms.", "The remaining notes are on the crystal's structure and ground state.", "In a crystal of molecules, the gap in r²SCAN+rVV10 was typically 35 to 45% narrower than by G₀W₀ in our tests."], "structure": {"cell": {"a": 7.506, "b": 7.974, "c": 9.621, "alpha": 67.79, "beta": 66.43, "gamma": 73.61}, "sites": [["C", "2i", 0.1298, 0.3469, 0.1271], ["C", "2i", 0.1648, 0.2017, 0.4597], ["C", "2i", 0.1959, 0.1083, 0.604], ["C", "2i", 0.2134, 0.1022, 0.3549], ["C", "2i", 0.2676, 0.0161, 0.1445], ["C", "2i", 0.2719, 0.9201, 0.6431], ["C", "2i", 0.2921, 0.9128, 0.3912], ["C", "2i", 0.3205, 0.8212, 0.5381], ["C", "2i", 0.3241, 0.8633, 0.2548], ["H", "2i", -0.0255, 0.3843, 0.1911], ["H", "2i", 0.1059, 0.3464, 0.4308], ["H", "2i", 0.1471, 0.3572, 0.0066], ["H", "2i", 0.215, 0.4412, 0.1217], ["H", "2i", 0.269, 0.0328, 0.0275], ["H", "2i", 0.381, 0.6768, 0.5689], ["N", "2i", 0.2002, 0.1609, 0.2057], ["Br", "2i", 0.1348, 0.2454, 0.7447], ["Br", "2i", 0.31, 0.7953, 0.8432], ["Br", "2i", 0.4211, 0.6287, 0.23]], "relaxed_in": "r²SCAN+rVV10", "starting_structure": "a measured one from the Crystallography Open Database"}, "values": {"mean_charges_e": {"C": 0.13, "H": 0.08, "N": -1.34, "Br": -0.08}, "charges_of_unlike_sites_e": {"C1": 0.36, "C2": 0.05, "C3": -0.06, "C4": 0.44, "C5": 0.43, "C6": -0.07, "C7": 0.02, "C8": 0.03, "C9": -0.07, "H1": 0.04, "H2": 0.09, "H3": 0.05, "H4": 0.05, "H5": 0.13, "H6": 0.09}, "mean_basin_volumes_Å3": {"C": 9.7, "H": 6.5, "N": 11.0, "Br": 34.7}}, "ground_state": {"method": "r²SCAN+rVV10", "program": "our DFT code", "energy_above_hull_meV_per_atom": 279, "magnetic_order": "none"}, "run_times": {"this_property": ["Our DFT code, r²SCAN+rVV10 single point with Bader charges (38 atoms, 100 k-points): 18 s on 16 vCPUs (AMD EPYC)."]}}